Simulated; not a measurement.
{"formula": "RbCdPdF6", "space_group": "Imma", "property": "relaxed structure and formation energy", "method": {"name": "r²SCAN", "program": "dft", "known_error": "On oxides and halides in our tests, it missed measured formation enthalpies by 0.07 eV per atom and volumes by 1% on average. Its competing phases and elements may have used any of our builds. Put on one zero, their energies agreed within 0.13 meV per atom in nine of ten, but about one magnetic run in fifty ended in another state."}, "notes": ["A learned potential took the relaxation's first steps, and DFT finished it. No distortion of lower symmetry was looked for, except any that an order of spins or orbitals brings, so the crystal may be unstable against one.", "The hull is built from a list of measured and predicted phases of these elements, in the same method. Most of those were relaxed by a learned potential and then loosely by DFT, which in a few left the potential's cell as it was.", "In our tests the cohesive energies of 22 transition metals missed by 0.4 eV per atom on average, and a compound carries its elements' errors in proportion.", "A label such as F1 counts that element's sites, in the structure's order.", "The formation energy is relative to bcc Rb, hcp Cd, fcc Pd (ferromagnetic in r²SCAN, unlike the real metal; the moments lower that metal by about 10 meV per Pd atom) and F₂ molecules.", "Our list of phases has no other structure of this formula, so none was compared.", "Its gap is called direct or indirect in the zone of the magnetic cell, which is twice as large as the crystal's primitive cell and folds its bands.", "r²SCAN can choose the wrong magnetic order, or give one to a crystal that really has none."], "caution": "Some of these results are doubtful; see the notes after them.", "structure": {"cell": {"a": 7.278, "b": 7.762, "c": 10.21}, "sites": [["Rb", "4e", 0, 0.25, 0.6518], ["Cd", "4c", 0.25, 0.25, 0.25], ["Pd", "4a", 0, 0, 0], ["F", "4e", 0, 0.25, 0.0879], ["F", "4e", 0, 0.25, 0.3636], ["F", "16j", 0.1896, 0.0269, 0.8661]], "relaxed_in": "r²SCAN", "before_relaxation": {"source": "a calculated one from the Alexandria database", "space_group": "Imma", "cell": {"a": 7.389, "b": 8.084, "c": 10.343}, "sites": [["Rb", "4e", 0, 0.25, 0.648], ["Cd", "4c", 0.25, 0.25, 0.25], ["Pd", "4a", 0, 0, 0], ["F", "4e", 0, 0.25, 0.0635], ["F", "4e", 0, 0.25, 0.3609], ["F", "16j", 0.1904, 0.0179, 0.8651]]}}, "values": {"formation_energy_eV_per_atom": -2.19, "energy_above_hull_meV_per_atom": 48, "cohesive_energy_eV_per_atom": 3.43, "band_gap_eV": 1.37, "gap_is_direct": true, "least_direct_gap_eV": 1.37, "density_g_per_cm3": 4.82, "volume_Å3_per_atom": 16.02, "magnetic_order": "antiferromagnetic", "kind_of_order_is_decided_in_this_method": true, "net_moment_μB_per_formula_unit": 0.0, "dimensions_of_bonding": 3, "is_polar": false, "nearest_neighbours_Å": {"Pd–F": 1.95, "Cd–F": 2.16, "Rb–F": 2.85}, "neighbours": {"Rb": "9 F (4 at 2.85, 1 at 2.94 and 4 at 3.11 Å)", "Cd": "8 F (2 at 2.16, 2 at 2.46 and 4 at 2.49 Å, the nearest two 180° apart)", "Pd": "6 F (4 at 1.95 and 2 at 2.14 Å) [PdF₆ octahedron, angles 79 to 101°]", "F1": "2 Pd at 2.14 Å (130° apart) and 2 Cd at 2.46 Å", "F2": "2 Cd at 2.16 Å (115° apart) and 1 Rb at 2.94 Å", "F3": "1 Pd at 1.95 Å, 1 Cd at 2.49 Å (Pd–F–Cd 111°) and 2 Rb at 2.85 and 3.11 Å"}, "shortest_distances_of_other_pairs_Å": {"Cd–Cd": 3.64, "Cd–Pd": 3.69, "Pd–Pd": 3.88}, "lowest_mixture_of_other_formulas": [{"formula": "Rb2PdF6", "space_group": "Fm-3m", "share_of_atoms": 0.5, "formation_energy_eV_per_atom": -2.34, "structure_is_from": "the Materials Project"}, {"formula": "CdF2", "space_group": "Fm-3m", "share_of_atoms": 0.333, "formation_energy_eV_per_atom": -2.495, "structure_is_from": "the Materials Project"}, {"formula": "PdF2", "space_group": "Pa-3", "share_of_atoms": 0.167, "formation_energy_eV_per_atom": -1.412, "structure_is_from": "the Materials Project"}], "energy_above_that_mixture_meV_per_atom": 48}, "notes_on_the_results": {"notes": ["Through its 8 F, Cd shares edges with 2 Cd and 4 Pd. Through its 6 F, Pd shares edges with 4 Cd, and corners with 2 Pd (Pd–F–Pd 130°). That count leaves out Rb.", "The PdF₂ in the mixture lies 2 meV per atom below its usual form, which is in space group P4_2/mnm (COD 2310524).", "Without a U, the gap in r²SCAN of a compound with moments on an open d shell can be several times too narrow."]}, "run_times": {"relaxation_and_ground_state": ["The learned potential PET-MAD, first guess at the structure, which DFT may not use (18 atoms): 11 s on 4 vCPUs (AMD EPYC).", "r²SCAN single point, 6 runs (18 atoms): from 17 s (4×4×4 k-mesh, light settings) to 48 s (4×4×4 k-mesh, spin-polarised, light settings) on 4 vCPUs (Intel Xeon), summing to 3.1 min.", "r²SCAN single point, 17 runs: from 4 s (18 atoms, 4×4×4 k-mesh, spin-polarised, light settings) to 39 s (36 atoms, 72 k-points, spin-polarised) on 16 vCPUs, summing to 5.7 min.", "r²SCAN relaxation, 6 runs (spin-polarised): from 24 s (36 atoms, 24 k-points, 7 steps) to 42 s (18 atoms, 5×5×5 k-mesh, 6 steps) on 16 vCPUs, summing to 3.0 min.", "r²SCAN single point with band energies, 2 runs (36 atoms, 72 k-points, spin-polarised): 40 s (bands at 8 k-points) and 83 s (bands at 43 k-points) on 16 vCPUs (Intel Xeon).", "Together these used 3.1 vCPU-hours."]}}